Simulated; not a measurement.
{"formula": "Zr3Al", "space_group": "Pm-3m", "property": "the elastic constants, and the bulk, shear and Young's moduli", "method": {"name": "small strains, starting from the crystal as relaxed in RPBE", "program": "our DFT code", "run_in": "RPBE", "as_run": ["Our DFT code strained the relaxed crystal, in RPBE."], "in_general": "The cell is strained slightly along each independent direction, its atoms are relaxed, and the elastic constants are read from the stresses, in the ground state's own method and magnetic order. The moduli are Hill's means for a dense polycrystal at 0 K. They say how a perfect crystal gives at first, and nothing of when it yields or breaks. Our DFT code, VASP or ABINIT gives the forces and stresses, and our own scripts fit the constants to them. Outside our DFT code they also relax the atoms, and they correct VASP's stress for its cutoff."}, "notes": ["Our DFT code strained the relaxed crystal, in RPBE."], "structure": {"cell": {"a": 4.413}, "sites": [["Zr", "3c", 0, 0.5, 0.5], ["Al", "1a", 0, 0, 0]], "relaxed_in": "RPBE", "starting_structure": "a calculated one from the Materials Project"}, "values": {"bulk_modulus_in_GPa": 95, "shear_modulus_in_GPa": 54, "Young's_modulus_in_GPa": 136}, "notes_on_the_results": {"notes": ["Elastic constants in GPa (atoms relaxed under strains of about 2%): C₁₁ = 142, C₁₂ = 71.6, C₄₄ = 71.5.", "A polycrystal, by Hill's mean: bulk modulus 95.0 GPa, shear modulus 53.7 GPa, Young's modulus 136 GPa, Poisson's ratio 0.26."]}, "run_times": {"this_calculation": ["Our DFT code, RPBE relaxation in a fixed cell for the elastic constants, 2 runs (4 atoms, 17×17×17 k-mesh, 1 step): 4 s each on 16 vCPUs (AMD EPYC)."]}}